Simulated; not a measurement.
{"material": "I4/mmm NbPd₃(112) on P6₄22 TaSi₂(0001)", "family": "joints between two conductors", "design": {"substrate": "TaSi2", "film": "NbPd3", "fit": 1}, "method": "One abrupt interface between two stoichiometric slabs in vacuum, at 0 K, with the film strained to the substrate. Indices are on the axes of each space group's standard setting. Each crystal was relaxed beforehand in r²SCAN+rVV10 in VASP. The learned potential PET-MAD ranked its faces and endings, and with D3 chose the arrangement, and but for magnetic metals and some other magnets set the film's thinning and inner displacements and each slab's far face, which DFT holds as they are. r²SCAN+rVV10 in our DFT code (PAW, 480 eV, dipole correction) relaxed up to 6 Å on each side of the interface, and the same atoms of each slab alone, for up to three pairs of endings. The values are those of the pair with the highest work of separation less the cost of its two cuts, which is the potential's less what the bare slabs gain in DFT.", "check_against_measurements": {"summary": "The works were compared with published values for 30 pairs. The 6 pairs of solid elements, whose values rest on estimated surface energies, were 0.27 J/m² off (root mean square), but the 24 of a metal on a carbide, nitride or boride, mostly measured as liquid drops and then raised by 28% (the median by which the solid metals' calculated surface energies exceed their liquids' measured surface tensions), were 1.3 J/m² too high on average, and their differences hardly beat predicting none (1.15 against 1.26 J/m²). The work functions of 41 faces, nearly all of elements, were 0.31 eV off, and 0.11 eV too low on average. Works between other compounds, and the distance, are unchecked. About a fifth of the library was added after this comparison: most of its magnets, ordered alloys and semimetals, every crystal of over 24 atoms, and those with Pr, Nd or a noble gas.", "properties": {"work of separation": {"bar": "missed, with an error in a change of 1.18 J/m², against a bar of 0.45 and 1.44 for predicting no change", "least_change_taken_as_resolved": "1.45 J/m²"}, "contact potential": {"bar": "missed, with an error in a change of 0.41 eV, against a bar of 0.30 and 0.82 for predicting no change", "least_change_taken_as_resolved": "0.45 eV"}}}, "warnings": ["Nothing tests how far the two crystals would react in time, or whether this interface could be grown. Other faces, endings or oxygen contents can give very different values."], "substrate": {"formula": "TaSi2", "space_group": "P6_422", "lattice_lengths_A": [4.767, 4.767, 6.553], "face": "(0001)", "cells_in_the_ending": 1, "outer_planes_before_relaxing": "TaSi₂, TaSi₂ at 2.2 Å", "on_the_relaxed_bare_face": "each element's outermost atom lies at a depth of 0.0 Å for Si and 0.2 Å for Ta", "bare_work_function_eV": 4.28}, "film": {"formula": "NbPd3", "space_group": "I4/mmm", "lattice_lengths_A": [3.896, 3.896, 7.995], "face": "(112)", "cells_in_the_ending": 1, "outer_planes_before_relaxing": "NbPd₃, NbPd₃ at 2.3 Å", "on_the_relaxed_bare_face": "each element's outermost atom lies at a depth of 0.0 Å for Pd and 0.2 Å for Nb", "note": "The lattice lengths are the unstrained crystal's, and the bare levels the strained film's.", "bare_work_function_eV": 4.95}, "fit": "3 cells of NbPd₃(112) on 4 of TaSi₂(0001), with [11-1] along [11-20], in 78.7 Å² and 144 atoms; the film is strained by −0.1% and −1.8% in the plane and +0.9% along its normal", "values": {"work_of_separation_J_per_m2": 4.38, "shortest_distance_across_A": 2.47, "contact_potential_eV": 0.67}, "standard_errors": {}, "definitions": {"work_of_separation_J_per_m2": "The energy to part the interface into two relaxed slabs, with the film still strained.", "shortest_distance_across_A": "The shortest distance between an atom of the substrate and one of the film.", "contact_potential_eV": "The film's work function less the substrate's, on the bare faces that join."}, "search": ["the learned potential PET-MAD, with D3's dispersion, relaxed 32 placings, and has a work of separation of 4.54 J/m² for this one", "TaSi₂ ends, before relaxing and in one cell of its face, in TaSi₂, TaSi₂ at 2.2 Å", "NbPd₃ ends, before relaxing and in one cell of its face, in NbPd₃, NbPd₃ at 2.3 Å"], "other_endings": [], "bonding": "shortest distance across 2.47 Å (Pd–Si, the film's atom first); contacts within 1.17 times their covalent radii and 0.7 Å of both atoms' shortest: Pd–Si 22.9 per nm² at 2.47–2.73 Å, Nb–Si 7.6 per nm² at 2.65–2.78 Å, Pd–Ta 11.4 per nm² at 2.76–2.85 Å, Nb–Ta 3.8 per nm² at 2.84–2.89 Å", "structure": {"cell_A": [[4.767, 0.0, 0.0], [0.0, 16.514, 0.0], [0.0, 0.0, 38.4]], "symbols": "Ta Si Si Ta Si Si Ta Si Si Ta Si Si Ta Si Si Ta Si Si Ta Si Si Ta Si Si Ta Si Si Ta Si Si Ta Si Si Ta Si Si Ta Si Si Ta Si Si Ta Si Si Ta Si Si Ta Si Si Ta Si Si Ta Si Si Ta Si Si Ta Si Si Ta Si Si Ta Si Si Ta Si Si Nb Pd Pd Pd Nb Pd Pd Pd Nb Pd Pd Pd Nb Pd Pd Pd Nb Pd Pd Pd Nb Pd Pd Pd Nb Pd Pd Pd Nb Pd Pd Pd Nb Pd Pd Pd Nb Pd Pd Pd Nb Pd Pd Pd Nb Pd Pd Pd Nb Pd Pd Pd Nb Pd Pd Pd Nb Pd Pd Pd Nb Pd Pd Pd Nb Pd Pd Pd Nb Pd Pd Pd", "substrate_atoms": 72, "positions_from_the_learned_potential_A": [[1.19, 2.06, 7.04], [3.54, 3.4, 6.93], [3.61, 0.73, 6.93], [2.38, 0.0, 9.13], [2.39, 2.82, 9.13], [4.77, 1.31, 9.13], [3.58, 2.06, 11.3], [1.24, 3.47, 11.3], [1.14, 0.67, 11.3], [1.2, 2.06, 13.47], [3.53, 3.47, 13.48], [3.62, 0.66, 13.48], [2.38, 16.51, 15.66], [2.37, 2.83, 15.63], [0.02, 1.29, 15.61], [3.58, 2.03, 17.69], [1.25, 3.37, 17.92], [1.15, 0.71, 17.86], [3.58, 6.19, 7.04], [1.16, 7.53, 6.93], [1.22, 4.86, 6.93], [4.77, 4.13, 9.13], [0.0, 6.95, 9.13], [2.38, 5.44, 9.13], [1.19, 6.19, 11.3], [3.63, 7.59, 11.3], [3.52, 4.79, 11.3], [3.58, 6.19, 13.47], [1.14, 7.6, 13.49], [1.24, 4.79, 13.48], [0.01, 4.13, 15.68], [4.74, 6.96, 15.64], [2.41, 5.44, 15.64], [1.14, 6.14, 17.69], [3.56, 7.52, 17.92], [3.51, 4.77, 17.91], [1.19, 10.32, 7.04], [3.54, 11.66, 6.93], [3.61, 8.99, 6.93], [2.38, 8.26, 9.13], [2.39, 11.07, 9.13], [4.77, 9.56, 9.13], [3.58, 10.32, 11.3], [1.24, 11.72, 11.3], [1.14, 8.92, 11.3], [1.19, 10.32, 13.47], [3.52, 11.72, 13.48], [3.62, 8.92, 13.49], [2.38, 8.27, 15.7], [2.36, 11.1, 15.62], [0.03, 9.57, 15.64], [3.59, 10.37, 17.72], [1.2, 11.66, 17.89], [1.17, 8.97, 17.95], [3.58, 14.45, 7.04], [1.16, 15.79, 6.93], [1.22, 13.11, 6.93], [4.77, 12.39, 9.13], [0.0, 15.2, 9.13], [2.38, 13.69, 9.13], [1.19, 14.45, 11.3], [3.63, 15.85, 11.3], [3.52, 13.05, 11.3], [3.57, 14.45, 13.47], [1.14, 15.85, 13.48], [1.24, 13.05, 13.47], [4.76, 12.39, 15.65], [4.74, 15.21, 15.65], [2.38, 13.68, 15.63], [1.18, 14.43, 17.72], [3.56, 15.77, 17.9], [3.51, 13.06, 17.91], [1.48, 14.35, 31.23], [1.45, 11.59, 31.47], [3.81, 15.73, 31.4], [3.81, 12.97, 31.41], [2.98, 0.58, 29.22], [3.02, 14.34, 29.13], [0.61, 12.97, 29.11], [0.61, 15.73, 29.11], [4.54, 14.35, 26.85], [4.54, 0.58, 26.85], [2.16, 15.72, 26.85], [2.16, 12.97, 26.85], [1.29, 0.59, 24.6], [1.29, 14.35, 24.59], [3.67, 12.97, 24.58], [3.68, 15.73, 24.58], [2.84, 14.35, 22.31], [2.82, 0.58, 22.3], [0.44, 15.71, 22.31], [0.44, 12.99, 22.34], [4.39, 0.56, 20.07], [4.31, 14.32, 19.93], [1.95, 12.97, 20.02], [1.99, 15.74, 20.03], [1.48, 8.84, 31.23], [1.45, 6.09, 31.47], [3.81, 10.22, 31.4], [3.81, 7.47, 31.41], [2.98, 11.59, 29.22], [3.02, 8.84, 29.13], [0.61, 7.46, 29.11], [0.61, 10.22, 29.11], [4.54, 8.84, 26.85], [4.54, 11.59, 26.85], [2.16, 10.21, 26.85], [2.16, 7.47, 26.85], [1.29, 11.59, 24.61], [1.3, 8.84, 24.59], [3.68, 7.46, 24.58], [3.67, 10.22, 24.58], [2.85, 8.85, 22.29], [2.8, 11.6, 22.31], [0.45, 10.21, 22.32], [0.45, 7.48, 22.31], [4.37, 11.62, 20.14], [4.34, 8.84, 19.94], [1.98, 7.47, 20.01], [1.98, 10.23, 20.02], [1.48, 3.34, 31.23], [1.45, 0.58, 31.47], [3.81, 4.72, 31.4], [3.81, 1.96, 31.41], [2.98, 6.09, 29.22], [3.02, 3.34, 29.13], [0.61, 1.96, 29.11], [0.61, 4.72, 29.11], [4.54, 3.34, 26.85], [4.54, 6.09, 26.85], [2.16, 4.71, 26.85], [2.16, 1.96, 26.85], [1.29, 6.09, 24.6], [1.3, 3.34, 24.59], [3.68, 1.96, 24.58], [3.68, 4.72, 24.58], [2.85, 3.33, 22.3], [2.8, 6.08, 22.31], [0.45, 4.7, 22.32], [0.46, 1.97, 22.31], [4.33, 6.09, 20.11], [4.35, 3.35, 19.99], [1.99, 1.95, 20.01], [1.96, 4.71, 19.99]], "relaxed_positions_A": [[1.19, 2.06, 7.04], [3.54, 3.4, 6.93], [3.61, 0.73, 6.93], [2.38, 0.0, 9.13], [2.39, 2.82, 9.13], [4.77, 1.31, 9.13], [3.58, 2.06, 11.3], [1.24, 3.47, 11.3], [1.14, 0.67, 11.3], [1.2, 2.06, 13.47], [3.53, 3.47, 13.49], [3.64, 0.66, 13.49], [2.39, 16.51, 15.69], [2.39, 2.84, 15.65], [0.02, 1.28, 15.65], [3.58, 2.03, 17.73], [1.24, 3.37, 17.99], [1.21, 0.71, 17.96], [3.58, 6.19, 7.04], [1.16, 7.53, 6.93], [1.22, 4.86, 6.93], [4.77, 4.13, 9.13], [0.0, 6.95, 9.13], [2.38, 5.44, 9.13], [1.19, 6.19, 11.3], [3.63, 7.59, 11.3], [3.52, 4.79, 11.3], [3.57, 6.2, 13.49], [1.14, 7.6, 13.5], [1.24, 4.79, 13.5], [0.01, 4.14, 15.71], [4.74, 6.98, 15.66], [2.38, 5.43, 15.68], [1.09, 6.14, 17.75], [3.52, 7.51, 17.97], [3.51, 4.76, 17.97], [1.19, 10.32, 7.04], [3.54, 11.66, 6.93], [3.61, 8.99, 6.93], [2.38, 8.26, 9.13], [2.39, 11.07, 9.13], [4.77, 9.56, 9.13], [3.58, 10.32, 11.3], [1.24, 11.72, 11.3], [1.14, 8.92, 11.3], [1.19, 10.32, 13.48], [3.53, 11.72, 13.48], [3.62, 8.92, 13.49], [2.37, 8.27, 15.72], [2.38, 11.11, 15.65], [0.02, 9.56, 15.66], [3.59, 10.36, 17.74], [1.21, 11.68, 17.95], [1.21, 8.99, 18.0], [3.58, 14.45, 7.04], [1.16, 15.79, 6.93], [1.22, 13.11, 6.93], [4.77, 12.39, 9.13], [0.0, 15.2, 9.13], [2.38, 13.69, 9.13], [1.19, 14.45, 11.3], [3.63, 15.85, 11.3], [3.52, 13.05, 11.3], [3.58, 14.46, 13.49], [1.15, 15.85, 13.49], [1.25, 13.06, 13.48], [4.78, 12.39, 15.67], [4.78, 15.21, 15.69], [2.4, 13.68, 15.66], [1.23, 14.43, 17.79], [3.55, 15.78, 17.95], [3.54, 13.02, 17.94], [1.45, 14.35, 31.31], [1.42, 11.6, 31.55], [3.78, 15.73, 31.48], [3.78, 12.97, 31.49], [2.95, 0.59, 29.3], [2.98, 14.35, 29.21], [0.58, 12.97, 29.19], [0.58, 15.73, 29.19], [4.51, 14.35, 26.93], [4.51, 0.59, 26.93], [2.13, 15.72, 26.93], [2.13, 12.98, 26.93], [1.28, 0.58, 24.67], [1.28, 14.35, 24.66], [3.65, 12.97, 24.66], [3.66, 15.73, 24.65], [2.8, 14.35, 22.37], [2.79, 0.59, 22.4], [0.42, 15.71, 22.38], [0.41, 12.98, 22.4], [4.36, 0.58, 20.1], [4.23, 14.32, 19.93], [1.89, 12.95, 20.11], [1.93, 15.75, 20.11], [1.45, 8.85, 31.31], [1.42, 6.09, 31.55], [3.78, 10.22, 31.48], [3.78, 7.47, 31.49], [2.95, 11.6, 29.3], [2.98, 8.84, 29.21], [0.58, 7.46, 29.19], [0.58, 10.22, 29.19], [4.51, 8.84, 26.93], [4.51, 11.6, 26.93], [2.13, 10.22, 26.93], [2.13, 7.47, 26.93], [1.27, 11.6, 24.67], [1.28, 8.84, 24.66], [3.67, 7.47, 24.64], [3.66, 10.22, 24.66], [2.85, 8.85, 22.37], [2.77, 11.59, 22.41], [0.43, 10.2, 22.38], [0.47, 7.48, 22.37], [4.32, 11.6, 20.19], [4.37, 8.85, 19.96], [2.02, 7.46, 20.05], [2.0, 10.21, 20.09], [1.45, 3.34, 31.31], [1.42, 0.59, 31.55], [3.78, 4.72, 31.48], [3.78, 1.96, 31.49], [2.95, 6.09, 29.3], [2.98, 3.34, 29.21], [0.58, 1.96, 29.19], [0.58, 4.72, 29.19], [4.51, 3.34, 26.93], [4.51, 6.09, 26.93], [2.13, 4.71, 26.93], [2.13, 1.97, 26.93], [1.29, 6.09, 24.66], [1.29, 3.34, 24.66], [3.67, 1.96, 24.65], [3.67, 4.72, 24.65], [2.85, 3.33, 22.39], [2.81, 6.09, 22.38], [0.46, 4.71, 22.37], [0.44, 1.97, 22.38], [4.38, 6.08, 20.18], [4.39, 3.33, 20.05], [2.02, 1.94, 20.1], [2.0, 4.7, 20.02]], "largest_force_eV_per_A": 0.021}, "run_times": ["structure search with the learned potential PET-MAD and D3 (144 atoms): 193 s on 16 vCPUs (AMD EPYC).", "r²SCAN+rVV10 relaxation of a slab in our DFT code, 3 runs (72 to 144 atoms): 89 to 433 s each on 16 vCPUs (AMD EPYC).", "r²SCAN+rVV10 single point of a slab in our DFT code, 3 runs (72 to 144 atoms): 41 to 283 s each on 16 vCPUs (AMD EPYC)."]}